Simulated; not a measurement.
{"formula": "Ag2MgGeO4", "space_group": "I-4", "property": "Seebeck coefficient against doping and temperature", "of": {"carriers": "electrons"}, "method": {"name": "Boltzmann equation at a constant relaxation time, on r²SCAN's bands with spin–orbit coupling", "program": "The DFT code and BoltzTraP2 26.3.1", "known_error": "In our tests on 18 doped crystals with gaps under 1 eV in r²SCAN, it missed 76 measured coefficients by 24 μV/K in the median, and nine in ten by under 100."}, "notes": ["BoltzTraP2 interpolated the bands from 193 k-points that symmetry leaves distinct, and misses further points near the edges by about 1 meV.", "Each mass is that of one parabolic band with as many electrons and the same conductivity or Seebeck coefficient. Those are of the electrons alone, and count the undoped crystal's own among them.", "The values without an axis are for grains of all orientations side by side.", "While one sign of carrier conducts, the coefficient depends on how the relaxation time changes with energy, and not on its length. The second set of values has scattering in proportion to the density of states, which in doped crystals missed measurements by more, nearly always falling short, and sometimes had the wrong sign.", "The highest power factor is sought among the dopings of 10¹⁷ to 10²¹ per cm³ that give the coefficient the carriers' own sign, and leave the Fermi level within 0.5 eV of the gap.", "Doping only moves the Fermi level in the static crystal's bands, which is crude at 10²¹ per cm³. Phonon drag and polarons are left out, and whether the crystal can be so doped or so heated isn't calculated.", "The remaining notes are on the crystal's structure and ground state.", "r²SCAN puts Cu's and Ag's filled d levels too high, so such a compound's gap is typically 0.8 to 1.5 eV too narrow, and can close."], "caution": "Some of these results are doubtful; see the notes after them.", "values": {"net_doping_per_cm3": [1e+18, 1e+19, 1e+20, 1e+21], "seebeck_coefficient_microvolt_per_K": {"300 K": [-344, -160, -46, null], "600 K": [-433, -242, -88, null], "900 K": [-369, -289, -124, null]}, "seebeck_coefficient_with_scattering_by_density_of_states_microvolt_per_K": {"300 K": [-293, -120, -25, null], "600 K": [-382, -194, -53, null], "900 K": [-353, -239, -81, null]}, "seebeck_coefficient_by_axis_microvolt_per_K": {"a": {"300 K": [-344, -161, -46, null], "600 K": [-433, -243, -88, null], "900 K": [-354, -289, -124, null]}, "c": {"300 K": [-343, -160, -45, null], "600 K": [-433, -241, -87, null], "900 K": [-401, -290, -123, null]}}, "conductivity_over_relaxation_time_1e18_per_ohm_m_s": {"300 K": [0.088, 0.86, 7.8, null], "600 K": [0.085, 0.83, 7.6, null], "900 K": [0.22, 0.83, 7.5, null]}, "conductivity_over_relaxation_time_by_axis_1e18_per_ohm_m_s": {"a": {"300 K": [0.088, 0.87, 7.9, null], "600 K": [0.085, 0.84, 7.7, null], "900 K": [0.22, 0.84, 7.6, null]}, "c": {"300 K": [0.087, 0.85, 7.5, null], "600 K": [0.083, 0.81, 7.4, null], "900 K": [0.21, 0.81, 7.2, null]}}, "undoped_seebeck_coefficient_microvolt_per_K": {"600 K": -530, "900 K": -367}, "undoped_seebeck_coefficient_with_scattering_by_density_of_states_microvolt_per_K": {"600 K": -586, "900 K": -373}, "undoped_seebeck_coefficient_by_axis_microvolt_per_K": {"a": {"600 K": -487, "900 K": -344}, "c": {"600 K": -626, "900 K": -418}}, "undoped_conductivity_over_relaxation_time_1e18_per_ohm_m_s": {"600 K": 0.0084, "900 K": 0.17}, "undoped_conductivity_over_relaxation_time_by_axis_1e18_per_ohm_m_s": {"a": {"600 K": 0.0087, "900 K": 0.18}, "c": {"600 K": 0.0078, "900 K": 0.16}}, "undoped_carriers_of_each_sign_per_cm3": {"600 K": 9.3e+16, "900 K": 2.1e+18}, "fermi_level_above_the_conduction_band_bottom_eV": {"300 K": [-0.04, 0.04, 0.23, null], "600 K": [-0.13, 0.0, 0.22, null], "900 K": [-0.17, -0.06, 0.2, null]}, "conductivity_mass_in_electron_masses": {"300 K": [0.32, 0.33, 0.36, null], "600 K": [0.34, 0.34, 0.37, null], "900 K": [0.35, 0.35, 0.38, null]}, "seebeck_mass_in_electron_masses": {"300 K": [0.31, 0.31, 0.33, null], "600 K": [0.32, 0.32, 0.33, null], "900 K": [0.32, 0.33, 0.34, null]}, "highest_power_factor_over_relaxation_time_1e10_W_per_m_K2_s": {"300 K": 2.3, "600 K": 6.3, "900 K": 11}, "doping_at_that_power_factor_per_cm3": {"300 K": 2e+19, "600 K": 4e+19, "900 K": 9e+19}, "seebeck_coefficient_at_that_power_factor_microvolt_per_K": {"300 K": -130, "600 K": -133, "900 K": -131}, "gap_of_these_bands_eV": 0.77}, "structure": {"cell": {"a": 5.054, "c": 8.599}, "sites": [["Ag", "2a", 0, 0, 0], ["Ag", "2c", 0, 0.5, 0.25], ["Mg", "2b", 0, 0, 0.5], ["Ge", "2d", 0, 0.5, 0.75], ["O", "8g", 0.1624, 0.2665, 0.6324]], "relaxed_in": "r²SCAN", "starting_structure": "a calculated one from the Alexandria database"}, "ground_state": {"method": "r²SCAN", "program": "dft", "energy_above_hull_meV_per_atom": 42, "magnetic_order": "none"}, "notes_on_the_results": {"notes": ["The undoped crystal's own electrons and holes change the coefficient by 10 μV/K or more up to 10¹⁸ per cm³ at 900 K, and the second set's often at heavier doping and lower temperature too. Those values hang on the gap, and on giving electrons and holes the same relaxation time. r²SCAN usually makes a gap too narrow. HSE06 gives these bands a gap of 1.93 eV.", "The bands have a gap of 0.77 eV, against a gap of 0.82 eV without spin–orbit coupling.", "Within 0.3 eV of their bottom, the conduction bands have minima at Γ (one valley).", "The undoped values hang on the gap, and the coefficient above all on the assumption that electrons and holes have the same relaxation time. At 600 K they hold only for a perfect crystal, since a real one's defects can outnumber so few carriers. At 300 K the gap is too wide for the sums to give them.", "A null Seebeck coefficient at one doping is where the Fermi level would lie over 0.5 eV beyond the gap, which wasn't calculated."]}, "run_times": {"this_property": ["r²SCAN+SOC single point with band energies, 3 runs (8 atoms, 6×6×6 k-mesh): from 9 s (bands at 24 k-points) to 17 s (bands at 142 k-points) on 16 vCPUs (AMD EPYC), summing to 37 s.", "BoltzTraP2, band interpolation and Boltzmann transport (8 atoms, 12 bands, 193 irreducible k-points): 15 s on 4 vCPUs (AMD EPYC).", "BoltzTraP2, band interpolation and search for valleys (8 atoms, 12 bands, 193 irreducible k-points): 5 s on 4 vCPUs (AMD EPYC).", "Together these used 11 vCPU-minutes."]}}